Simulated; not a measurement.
{"formula": "EuCuAs", "space_group": "P6_3/mmc", "property": "band gap", "method": {"name": "HSE06, without phonons or spin–orbit coupling", "program": "dft", "known_error": "In our tests HSE06 and r²SCAN disagreed on which magnets are half-metals, as on Co₂MnSi and Co₂FeSi, and we have no test of one spin's gap against measurement."}, "notes": ["The run keeps the crystal's symmetry, so it could miss a gap that needs orbitals or charges to order.", "HSE06 exaggerates a metal's splitting of the spins, and can make a half-metal of one that really has no such gap, or no moments.", "The remaining notes are on the crystal's structure and ground state.", "r²SCAN puts Eu's filled 4f levels too high, which narrows the gap of a compound of divalent Eu or closes it, and its volume can be 5% too small.", "r²SCAN can choose the wrong magnetic order in a metal."], "structure": {"cell": {"a": 4.184, "c": 8.326}, "sites": [["Eu", "2a", 0, 0, 0], ["Cu", "2c", "1/3", "2/3", 0.25], ["As", "2d", "1/3", "2/3", 0.75]], "relaxed_in": "r²SCAN", "starting_structure": "a calculated one from the Materials Project"}, "values": {"band_gap_eV": 0.0, "gap_of_one_spin_eV": 0.65}, "measured": ["Measured: band gap 0 eV (hexagonal BeZrSi-type, metallic, no gap)."], "ground_state": {"method": "r²SCAN", "program": "dft", "energy_above_hull_meV_per_atom": 0, "band_gap_eV": 0.0, "magnetic_order": "ferromagnetic"}, "notes_on_the_results": {"notes": ["It is a half-metal in HSE06: the minority spin has a gap of 0.65 eV, with the Fermi level about 0.3 eV above the gap's lower edge.", "In r²SCAN it isn't a half-metal."]}, "run_times": {"this_property": ["HSE06 single point with band energies, 2 runs (6 atoms, 196 k-points, bands at 7 k-points, spin-polarised): 3.2 to 4.0 min each on 16 vCPUs (AMD EPYC).", "PBEsol+U single point, 2 runs (6 atoms, 32 k-points, spin-polarised): 6 s each on 4 vCPUs (AMD EPYC).", "PBEsol+U search for the lowest filling of the orbitals (6 atoms, 32 k-points, spin-polarised, light settings): 8 s on 4 vCPUs (AMD EPYC).", "Together these used 1.9 vCPU-hours."]}}